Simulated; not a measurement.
{"formula": "CaPdF4", "space_group": "I4/mcm", "property": "surface energy and band edges", "of": {"face": "(1 1 2)", "termination": "F, with 2 F at 0.32 Å beneath it as cut"}, "method": {"name": "r²SCAN on a slab, with HSE06 for the band edges that are marked so", "program": "dft", "known_error": "In our tests on ten faces, ionisation energies were on average 0.4 eV off in HSE06 and 0.8 in r²SCAN, and up to 1.1 and 1.7 too low (MgO), and seven faces' affinities 0.3 and 0.4 eV off on average, and up to 0.9 and 1.2; the surface energy is untested."}, "notes": ["The band edges are the crystal's own, and leave out the face's states in the gap.", "The cut breaks 7.8 Ca–F (2.36 Å) and 3.9 Pd–F (1.99 Å) bonds per nm², for the two new faces together.", "The slab is bare and stoichiometric. A learned potential (PET-OMat) chose its cut and starting positions, from which r²SCAN relaxed it, with its middle held. A reconstruction may have been missed.", "The remaining notes are on the crystal's structure and ground state.", "In our tests on compounds of Rh, Ir, Pd, Pt or Au with oxygen or a halogen, the gap in r²SCAN was typically 30 to 50% narrower than HSE06's, which may itself be too wide."], "caution": "The crystal's structure or ground state is in some doubt; see the notes after the results.", "values": {"surface_energy_J_per_m2": 0.72, "ionisation_energy_eV": 6.16, "electron_affinity_eV": 4.68, "ionisation_energy_hse06_eV": 7.23, "electron_affinity_hse06_eV": 3.8, "gap_at_face_eV": 0.29, "empty_surface_states_below_conduction_bottom_eV": 1.19, "tensile_surface_stress_averaged_over_directions_N_per_m": 1.4, "outer_atoms_move_out_from_slab_middle_A": {"F": -0.06}}, "structure": {"cell": {"a": 5.529, "c": 10.53}, "sites": [["Ca", "4a", 0, 0, 0.25], ["Pd", "4d", 0, 0.5, 0], ["F", "16l", 0.1766, 0.6766, 0.136]], "relaxed_in": "r²SCAN", "starting_structure": "a calculated one from the Materials Project", "slab": {"atoms": 72, "thickness_A": 18.8, "surface_cell": {"a": 6.56, "b": 7.82, "gamma": 90.0}}}, "ground_state": {"method": "r²SCAN", "program": "dft", "energy_above_hull_meV_per_atom": 8, "magnetic_order": "none"}, "notes_on_the_results": {"notes": ["Another cut of this face gives 0.77 J/m².", "The remaining notes are on the crystal's structure and ground state.", "Learned potentials relaxed some other structures of this formula and put them higher, and DFT didn't calculate them, so one may still be lower."]}, "run_times": {"this_property": ["The learned potential PET-OMat, first guess at the structure, which DFT may not use (12 atoms): 12 s on 4 vCPUs (Intel Xeon).", "The learned potential PET-OMat, screening and relaxations of candidate slabs, 3 runs (at most 128 atoms): from 93 s (1 face) to 8.9 min (12 faces) on 16 vCPUs, summing to 12 min.", "r²SCAN relaxation in a fixed cell, 7 runs (cell with vacuum): from 10 s (36 atoms, 9 k-points, 3 steps) to 43 s (72 atoms, 12 k-points, 5 steps) on 16 vCPUs (AMD EPYC), summing to 3.3 min.", "r²SCAN relaxation in a fixed cell (24 atoms, 9 k-points, cell with vacuum, 4 steps): 24 s on 4 vCPUs (AMD EPYC).", "r²SCAN single point, 8 runs: from 12 s (12 atoms, 72 k-points) to 53 s (48 atoms, 6 k-points, cell with vacuum) on 4 vCPUs (AMD EPYC), summing to 3.9 min.", "r²SCAN single point, 7 runs (cell with vacuum): from 14 s (48 atoms, 9 k-points) to 46 s (72 atoms, 20 k-points) on 16 vCPUs (AMD EPYC), summing to 3.2 min.", "r²SCAN single point with band energies, 4 runs (cell with vacuum): from 26 s (36 atoms, 16 k-points, bands at 17 k-points) to 71 s (72 atoms, 20 k-points, bands at 16 k-points) on 16 vCPUs (AMD EPYC), summing to 3.9 min.", "r²SCAN single point with band energies, 2 runs (12 atoms, bands at 1 k-point): 8 s (75 k-points) and 9 s (5×5×5 k-mesh) on 4 vCPUs (AMD EPYC).", "HSE06 single point with band energies (12 atoms, 5×5×5 k-mesh, bands at 2 k-points): 29 s on 16 vCPUs (AMD EPYC).", "HSE06 single point, 4 runs (cell with vacuum): from 93 s (24 atoms, 9 k-points) to 46 min (48 atoms, 9 k-points) on 16 vCPUs, summing to 91 min.", "Together these used 31 vCPU-hours.", "These runs were for 4 cuts of its faces together."]}}